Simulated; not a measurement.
{"formula": "Rb2ZrCl4F2", "space_group": "C2/m", "property": "relaxed structure and formation energy", "method": {"name": "r²SCAN+rVV10", "program": "dft"}, "notes": ["A learned potential took the relaxation's first steps, and DFT finished it. No distortion of lower symmetry was looked for, except any that an order of spins or orbitals brings, so the crystal may be unstable against one.", "The hull is built from a list of measured and predicted phases of these elements, in the same method. Most of those were relaxed by a learned potential and then loosely by DFT, which in a few left the potential's cell as it was.", "In our tests the cohesive energies of 22 transition metals missed by 0.4 eV per atom on average, and a compound carries its elements' errors in proportion.", "Our list of phases has no other structure of this formula, so none was compared.", "The gap of a halide in r²SCAN+rVV10 is typically 25 to 35% too narrow, by our tests."], "values": {"formation_energy_eV_per_atom": -2.796, "energy_above_hull_meV_per_atom": 24, "cohesive_energy_eV_per_atom": 4.43, "band_gap_eV": 4.15, "gap_is_direct": false, "least_direct_gap_eV": 4.22, "density_g_per_cm3": 3.31, "volume_Å3_per_atom": 24.62, "magnetic_order": "none", "dimensions_of_bonding": 3, "is_polar": false, "nearest_neighbours_Å": {"Zr–F": 1.98, "Zr–Cl": 2.49, "Rb–F": 2.82}, "neighbours": {"Rb": "3 F (1 at 2.82 and 2 at 3.59 Å) and 8 Cl (2 at 3.35, 4 at 3.40 and 2 at 3.46 Å)", "Zr": "2 F at 1.98 Å (180° apart) and 4 Cl at 2.49 Å [ZrF₂Cl₄ octahedron]", "Cl": "1 Zr at 2.49 Å and 4 Rb (1 at 3.35, 2 at 3.40 and 1 at 3.46 Å)", "F": "1 Zr at 1.98 Å and 3 Rb (1 at 2.82 and 2 at 3.59 Å)"}, "lowest_mixture_of_other_formulas": [{"formula": "Rb2ZrCl6", "space_group": "Fm-3m", "share_of_atoms": 0.6, "formation_energy_eV_per_atom": -2.348, "structure_is_from": "the Materials Project"}, {"formula": "RbZrF5", "space_group": "P-1", "share_of_atoms": 0.311, "formation_energy_eV_per_atom": -3.887, "structure_is_from": "the Materials Project"}, {"formula": "RbCl", "space_group": "Pm-3m", "share_of_atoms": 0.089, "formation_energy_eV_per_atom": -2.282, "structure_is_from": "the Materials Project"}], "energy_above_that_mixture_meV_per_atom": 24}, "structure": {"cell": {"a": 11.298, "b": 7.149, "c": 5.587, "beta": 100.84}, "sites": [["Rb", "4i", 0.3326, 0, 0.6758], ["Zr", "2a", 0, 0, 0], ["Cl", "8j", 0.0998, 0.2497, 0.7976], ["F", "4i", 0.1395, 0, 0.2735]], "relaxed_in": "r²SCAN+rVV10", "before_relaxation": {"source": "a calculated one, made by putting other elements into a structure from the Materials Project or the Crystallography Open Database and relaxing it with the learned potential PET-OMat", "space_group": "C2/m", "cell": {"a": 11.752, "b": 7.377, "c": 5.794, "beta": 101.65}, "sites": [["Rb", "4i", 0.328, 0, 0.6779], ["Zr", "2a", 0, 0, 0], ["Cl", "8j", 0.0949, 0.244, 0.8036], ["F", "4i", 0.137, 0, 0.2672]]}}, "notes_on_the_results": {"notes": ["The formation energy is relative to bcc Rb, ω-Zr (lower in r²SCAN+rVV10 than its usual form), Cl₂ molecules and F₂ molecules.", "The RbCl in the mixture lies 5 meV per atom below its usual form, which is in space group Fm-3m (COD 9009736).", "No moments survive from a start with parallel spins.", "The band gap is indirect, from the zone-boundary point k = (0, 0, 0.5) to Γ. The least direct gap lies at Γ. Here k is in the reciprocal axes of the conventional cell."], "on_the_method": {"known_error": "On compounds with a large volume per atom in our tests, it missed measured formation enthalpies by 0.06 eV per atom and volumes by 1.7% on average. Its competing phases and elements may have used any of our builds. Put on one zero, their energies agreed within 0.13 meV per atom in nine of ten, but about one magnetic run in fifty ended in another state."}}, "run_times": {"relaxation_and_ground_state": ["r²SCAN+rVV10 single point, 2 runs (9 atoms): 9 s (48 k-points, spin-polarised) and 12 s (192 k-points) on 4 vCPUs.", "r²SCAN+rVV10 relaxation (9 atoms, 48 k-points, 5 steps): 8 s on 16 vCPUs (Intel Xeon).", "r²SCAN+rVV10 single point with band energies (9 atoms, 48 k-points, bands at 97 k-points): 7 s on 16 vCPUs (AMD EPYC).", "r²SCAN+rVV10 single point with band energies, 2 runs (9 atoms, 48 k-points): 5 s (bands at 15 k-points) and 8 s (bands at 34 k-points) on 4 vCPUs (AMD EPYC).", "Together these used 6.3 vCPU-minutes."]}}